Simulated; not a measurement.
{"film": "Ru", "face": "Ru(0001)", "precursor": "Ru(EtCp)2", "co_reactants": ["(CH3)2NNH2"], "abbreviations": {"EtCpH": "1-ethylcyclopentadiene, C7H10", "EtCp": "ethylcyclopentadienyl, C7H9"}, "about": "A calculated cycle of thermal atomic layer deposition (ALD), in growth on one face of the film itself, so it says nothing of nucleation on another material. Its values are calculated, and use a measurement only where they say so. The precursor and the process may never have been tried, and volatility wasn't calculated. * marks an adsorbed species, (g) a gas and (s) a solid. Formulas show which atoms are joined, and no multiple bonds.", "caveat": "In rev-vdW-DF2's tests of this slab with Cl, CO and an adatom, a finer k-mesh than the energies' moved an energy of adsorption by up to 0.01 eV (0.5%), a wider cell (where the site was the same) by 0.01 eV (0.6%), and more held layers by 0.07 eV (3.3%), where the percentages are of those energies' mean size.", "series": ["Thermal ALD on Ru(0001) with (CH3)2NNH2, in which the metal's precursor changes", "Thermal ALD on Ru(0001) from Ru(EtCp)2, in which the co-reactant changes", "Thermal ALD from Ru(EtCp)2 and (CH3)2NNH2, in which the film or its face changes"], "conditions": "Ru(EtCp)2 at 10 Pa for 2 s, then (CH3)2NNH2 at 100 Pa for 10 s, each followed by 5 s in vacuum.", "method": {"slab": "The slab was cut from the crystal at rev-vdW-DF2's lattice (a = 2.711, c = 4.276 Å), and is 6.4 Å thick, with its lowest 50% of atoms held.", "dft": "Plane-wave PAW DFT in our DFT code. Each adsorbed fragment and each step was calculated alone on a slab about 11 to 14 Å wide. Learned potentials proposed poses and paths, and rev-vdW-DF2 gave the structures and the adsorbates' harmonic vibrations. r²SCAN+rVV10, optB88-vdW and RPBE are single points on those. optB88-vdW is close kin to rev-vdW-DF2, so their agreement shows little. RPBE has no dispersion, and can leave a molecule unbound on those structures, which acts as a false barrier to its landing, so its kinetics means little for bulky precursors.", "network": "The steps were listed by rule: the loss of each ligand, the scissions of small fragments, chosen transfers of H and of ligands, and the ways to volatile products. A step outside that list may be faster. A metal complex or silane that any of our cycles doses is taken only in the pose in which it lands, even where a step makes it on the face. Some have a form that is lower by 0.2 to about 2 eV, so such a step can be far too slow. A larger ligand breaks down only by the one or two routes that a rough search with the learned potential PET-MAD found easiest, and takes H in one order. That choice matters: for one Ru precursor, adding other cycles' carbon fragments cut the growth 7 to 600 times, and the precursor's own deposition thousands of times.", "rates": "Harmonic transition-state theory, on the adsorbates' own modes less a saddle's lowest, with those under 50 cm⁻¹ raised to that, and ideal gases with their full entropy. There's no tunnelling, and equivalent paths count once. Diffusion and a molecule's landing in its adsorbed state are assumed to have no barrier. An atom joins or leaves a solid, with no barrier, as a bare adatom. On a flat face a lone one usually lies well above the solid, so the last ligand may leave more easily at a real step or island. A metal atom can also do so with one of the face's O, as at a kink, and in a further run with one halogen. Either can give etching, which may or may not be real. Where DFT's layers of a compound film's own elements, or of Al or Zn, gather into islands, atoms also pass straight between those and the solids, which can speed etching as well as growth, though a step's values are a lone adatom's. Other atoms first have to leave theirs.", "simulation": "Our own mean-field rate equations, with 15 sites a nm² and nothing fitted to measurements, ran from the clean face for up to 100 cycles. Residues can go on building up for thousands, so even a growth that isn't marked as still changing may later fall, or stop. By-products never return, one with a metal, Si or B but no C or H leaves no faster than its vapour pressure in that functional allows (where it isn't also a reactant, and the calculated solids and 100 Pa of O2 can make it up; RPBE's is often many powers of ten above the others', and can give false etching), and the face keeps its structure. In a cycle, residues stay on top and block the face, and a solid that their chemical potentials favour is only noted. The precursor was also run by itself, on the steps that all its cycles on this face share, and once more with its metal's carbides, nitrides, oxides and phosphides free to grow and one atomic layer of the film within reach. Any carbon of its own can also become graphite, with no barrier, in a third such run, and in no other. In those three its own O, and its N except on a nitride, are crowded as its other fragments are. No other solid has a surface of its own, so the model can miss the growth of an oxide that ends a real window. The cycles ended sooner only where they repeated exactly, or were very slow to integrate. Any others are marked as still changing if their deposit varied by over 5% plus 0.005 atoms a nm² in the last 30, unless they swing. A swing's mean can depend on the time steps. Bare foreign adatoms that are under 1e-20 a site name no solid, unless the face also holds islands of them, or bare carbon chains.", "crowding": "A fragment's binding weakens as in DFT's layers of it, or of one with the same two or more atoms other than H, and steeply beyond the densest, which a small cell can make too sharp for a large ligand. Any other, and NH3, is raised by the layer's spreading pressure times its van der Waals footprint, and if it's volatile by at most its binding. Any attraction in DFT's layers is left out, unless single atoms gather into islands. A gas with a calculated vapour pressure counts as volatile above 1e-4 Pa, a sharp switch that can itself start or stop the growth. Only this cycle's own layers lend their curves, so another cycle on this face may crowd the same fragment differently. A molecule that may lie on top of the layer takes almost no room, so one that evaporates slowly can pile up past a layer. A metal complex's saddle is raised as its reactants are, and any other by the mean of its two sides. There are no hydrogen bonds between unlike species, so NH3 and H2O are hindered too much. In 5678 of our rev-vdW-DF2 calculations of a fragment or a saddle in a layer of another, made after this rule was chosen, the mean rise was 0.52 eV, and 0.80 eV by this rule, whose mean error was 0.50 eV (77% of the rises' mean size). 40% of those layers were of O, CO, Cl or F, and 75% on pure metals. A full layer can jam, since a step's products need their whole size in it, which can give a false lack of growth. Growth can be very sensitive to those sizes: making one residue 7% smaller cut one cycle's a hundredfold, and giving fragments that differ only in H their own sizes, in place of one, moved some onsets by over 200 K, in several functionals alike. The model also assumes that H crowds only H, that bare metal atoms crowd only each other, that a co-reactant's own O, N, halogen, Si, B, Al or Zn species crowd only each other (but for O beside a halide or oxide precursor), and that all the rest crowd each other. In DFT's layers those groups do crowd each other. The assumption stands in for a real layer's defects and for reactions on top of it, so the groups' amounts can add up to more than a real face holds. One further run has a single group. Where a layer was calculated in two cells, and its lone fragment binds more strongly in the wider one than in the narrower, that gain is left out, as is any smaller repulsion."}, "checks_against_measurements": ["This model missed our pass mark against published processes (70% of each outcome right, and temperatures within 50 K, better than guessing their median and 75% in order). So did an earlier version, whose cases guided its changes. It ran at its own doses, on flat faces, and is fitted to no case, but wasn't built blind to any. Growth counted, self-limited or not, at any temperature that the paper tried, unless one foreign solid stayed favoured. The figures are rev-vdW-DF2's. Its new cases are too few for a pass. Of 6 processes that grew the metal, it grew it in 3, but all of those are just old cases with one more dose. In 6 that grew an oxide or a nitride, it grew no metal, but nothing else either. For 7 precursors, its temperatures of decomposition were a mean 219 K from the published ones (42% of the absolute temperature; +162 K with its sign), or 120 K (23%; +40 K) if their carbon can become graphite, against 85 K for guessing their median. Many of the published ones are only upper bounds, and one is disputed. On the old cases, which are no test of the changes, it grew the metal in 19 of the 24 that did (RPBE in 4, and rev-vdW-DF2 in 2 if every adsorbate crowds every other), and wrongly in 3 of the 11 that didn't. It was off by 78 K (16%; +58 K) in 18 lowest reported temperatures of growth, against 47 K for guessing, and by 267 K (50%; +255 K) in 8 of decomposition, or 126 K (24%; +37 K) with graphite, against 86 K. Temperatures outside 50 to 650 °C count as those ends, and without graphite 9 of the 15 precursors didn't decompose below 650 °C. Most of the processes that grew the metal burn the ligands of Ru, Rh or Ir, and none confirms the model's growth from a chloride, or of a silicide or an aluminide.", "Against the tabulated enthalpies of 26 whole reactions of 12 precursors (halides, carbonyls and RuO₄), for each molecule of precursor, the mean absolute error was 1.57 eV (47% of the mean size) in rev-vdW-DF2, 1.59 (47%) in r²SCAN+rVV10, 1.94 (57%) in optB88-vdW and 1.76 (52%) in RPBE. Every one was too far uphill in every method, so the methods' spread doesn't show this error. VASP repeated three of them in all but RPBE, and was a further 0.05 to 0.36 eV uphill (2% to 13% of the error). In rev-vdW-DF2, 93 differences between them of over 0.3 eV (5.1 on average) were 15% off, and 95% had the right sign. So rev-vdW-DF2 missed our pass mark (0.5 eV and 15%). For 3 that burn two precursors' ligands, the mean absolute error was 5.53 eV (8.9% of the mean size) in rev-vdW-DF2, 4.46 (7.1%) in r²SCAN+rVV10, 5.67 (9.1%) in optB88-vdW and 4.88 (7.8%) in RPBE. So rev-vdW-DF2 missed our pass mark (the same).", "Against 15 barriers of small molecules on Ru, Rh, Ir and NiAl, derived from measurements (three are those of functionals that match molecular beams, one of them RPBE), the mean absolute error was 0.41 eV (46% of the mean size) in rev-vdW-DF2, 0.50 (55%) in r²SCAN+rVV10, 0.35 (39%) in optB88-vdW and 0.16 (18%) in RPBE. On average rev-vdW-DF2 put the 7 from the gas 0.56 eV (77%) too low, the 5 splittings on the surface 0.29 eV (31%) too low and the 3 recombinations 0.28 eV (22%) too high. In rev-vdW-DF2, 29 differences between them of over 0.2 eV (0.87 on average) were 58% off, and 86% had the right sign. So rev-vdW-DF2 missed our pass mark (0.2 eV and 25%, with differences under 50% off and 85% right in sign). RPBE met it. Trends between faces are barely tested. No measured case had a halogen, a precursor or a large ligand, or was on Mo or a silicide.", "Against 9 binding energies of H, O and small molecules on Ru, Rh and Ir, derived from measurements, the mean absolute error was 0.33 eV (29% of the mean size) in rev-vdW-DF2, 0.49 (43%) in r²SCAN+rVV10, 0.33 (29%) in optB88-vdW and 0.29 (25%) in RPBE. In rev-vdW-DF2, all of them were too strong. RPBE's error is mostly that of NH₃ and two alkanes, which it binds too weakly or not at all. In rev-vdW-DF2, 7 differences between them of over 0.2 eV (0.61 on average) were 25% off, and 100% had the right sign. So rev-vdW-DF2 missed our pass mark (0.2 eV and 25%, with differences under 50% off and 85% right in sign). Trends between faces are barely tested. No measured case had a halogen, a precursor or a large ligand, or was on Mo or a compound."], "this_network": {"fragments": 85, "steps": {"with a saddle": 124, "with an estimated top": 1}, "layers": 12}, "how_steps_are_given": "Each functional's list is the reaction energy and the barrier (electronic, in eV), and log10 of the rate constant per second at 200, 300 and 400 °C. All are for the bare face, and count from reactants that lie apart, so crowding changes them. A rate is the constant times each reactant's coverage, and a landing's is for one site at its dose's pressure. The bonds and the prefactor are rev-vdW-DF2's, and the prefactor goes with the electronic barrier at 300 °C. The lists of fastest steps rank only scissions, chosen transfers and desorption, and not additions or most other reverse steps, which may be faster.", "cycle": {"simulation": "rev-vdW-DF2's at 425 °C", "outcome": "self-limited growth, with solid C favoured", "its last cycle's balance for each Ru atom, to two figures, without traces but with side reactions, which an endless supply of gas can make huge": "Ru(EtCp)2(g) + 660 (CH3)2NNH2(g) → Ru(s) + 18 CH3NCH2(g) + 1300 HCN(g) + 2000 H2(g) + 2.1 N2(g)", "route": "One closed route along that cycle's net flows, for one unit of Ru. Others run beside it, so its net reaction needn't be the balance.", "net": {"reaction": "Ru(EtCp)2(g) + 14 (CH3)2NNH2(g) → Ru(s) + 14 CH3NCH2(g) + 14 HCN(g) + 23 H2(g)", "electronic energy, and free energy at 200, 300 and 400 °C with each gas at 1 bar, in eV": {"rev-vdW-DF2": [26.84, -5.07, -10.31, -15.62], "r²SCAN+rVV10": [30.7, -1.21, -6.45, -11.76], "optB88-vdW": [24.64, -7.27, -12.51, -17.82], "RPBE": [20.51, -11.4, -16.64, -21.96]}, "agreement": "The functionals agree on the sign at 300 °C, where they differ by up to 10.19 eV, or 89% of its mean size.", "by_other_methods": {"about": "Enthalpy at 298 K, partly from measurement. The gases and the solid's free atoms are in each method, in Gaussians, with rev-vdW-DF2's vibrations. The atoms condense by their elements' measured enthalpies of sublimation (CRC Handbook, 2000), and a compound forms from its elements in rev-vdW-DF2. It has no spin–orbit coupling, whose lowering of a heavy atom would put deposition further downhill. No rate or simulation uses it. Against the tabulated enthalpies of 12 reductions of gaseous halides and oxides by H₂, the mean absolute error was 0.46 eV (20% of the mean size) in ωB97M-V, 0.55 (23%) in ωB97M(2) and 0.35 (15%) in CCSD(T). So ωB97M-V missed our pass mark (0.5 eV and 15%). On the 26 reactions by which the slabs' methods were checked, the mean absolute error was 0.72 eV (21% of the mean size) in ωB97M-V, 0.85 (25%) in ωB97M(2) and 0.32 (9.4%) in CCSD(T). On the 3 that burn ligands, the mean absolute error was 1.68 eV (2.7% of the mean size) in ωB97M-V, 1.68 (2.7%) in ωB97M(2) and 0.32 (2.1%) in CCSD(T) (on the 1 that gave a value). No scored case had Rh or Ir.", "enthalpy_at_25_°C_eV": {"CCSD(T)": 17.65, "ωB97M-V": 20.31, "ωB97M(2)": 19.67}}}, "doses": [{"dose": "Ru(EtCp)2", "sum": "Ru(EtCp)2(g) → Ru(s) + 2 CCHCHC(C)CHC* + 6 H2(g)", "steps": [{"step": "Ru(EtCp)2(g) → Ru(EtCp)2*", "rev-vdW-DF2": [-1.45, 0.0, 3.7, 3.6, 3.6], "r²SCAN+rVV10": [-1.83, 0.0, 3.7, 3.6, 3.6], "optB88-vdW": [-1.45, 0.0, 3.7, 3.6, 3.6], "RPBE": [0.58, 0.58, -7.1, -5.9, -5.1]}, {"step": "Ru(EtCp)2* → Ru(cyclo[C(CHCH3)CHCHCHCH])(EtCp)* + H*", "rev-vdW-DF2": [-2.03, 0.39, 10.0, 10.5, 10.9], "r²SCAN+rVV10": [-2.22, 0.37, 10.3, 10.8, 11.1], "optB88-vdW": [-1.85, 0.52, 8.6, 9.4, 10.0], "RPBE": [-0.9, 0.7, 6.8, 7.9, 8.7], "bonds_at_the_saddle": "C–H 1.45 Å", "log10_prefactor": 14.0}, {"step": "Ru(cyclo[C(CHCH3)CHCHCHCH])(EtCp)* → Ru(EtCp)* + cyclo[C(CHCH3)CHCHCHCH]*", "rev-vdW-DF2": [-0.86, 0.1, 12.1, 12.3, 12.5], "r²SCAN+rVV10": [-0.89, 0.13, 11.8, 12.1, 12.3], "optB88-vdW": [-0.93, 0.07, 12.5, 12.7, 12.8], "RPBE": [-1.11, 0.18, 11.3, 11.6, 11.9], "bonds_at_the_saddle": "Ru–C 2.59 Å", "log10_prefactor": 13.2}, {"step": "Ru(EtCp)* → Ru(cyclo[C(CHCH3)CHCHCHCH])* + H*", "rev-vdW-DF2": [-0.16, 0.72, 6.3, 7.3, 8.1], "r²SCAN+rVV10": [-0.23, 0.71, 6.4, 7.4, 8.2], "optB88-vdW": [0.09, 0.83, 5.1, 6.3, 7.2], "RPBE": [0.87, 1.09, 2.3, 4.0, 5.3], "bonds_at_the_saddle": "C–H 1.62 Å", "log10_prefactor": 13.6}, {"step": "Ru(cyclo[C(CHCH3)CHCHCHCH])* → Ru* + cyclo[C(CHCH3)CHCHCHCH]*", "rev-vdW-DF2": [-0.47, 0.45, 7.8, 8.7, 9.4], "r²SCAN+rVV10": [-0.49, 0.44, 8.0, 8.9, 9.5], "optB88-vdW": [-0.51, 0.43, 8.1, 8.9, 9.6], "RPBE": [-0.56, 0.45, 7.9, 8.8, 9.4], "bonds_at_the_saddle": "Ru–C 2.54 Å", "log10_prefactor": 12.7}, {"step": "cyclo[C(CHCH3)CHCHCHCH]* → cyclo[C(CHCH2)CHCHCHCH]* + H*", "times": "2", "rev-vdW-DF2": [-0.41, 0.56, 8.0, 8.8, 9.4], "r²SCAN+rVV10": [-0.52, 0.54, 8.2, 9.0, 9.6], "optB88-vdW": [-0.26, 0.66, 6.9, 7.9, 8.7], "RPBE": [-0.18, 0.69, 6.5, 7.6, 8.4], "bonds_at_the_saddle": "C–H 1.38 Å", "log10_prefactor": 13.7}, {"step": "cyclo[C(CHCH2)CHCHCHCH]* → cyclo[C(CHCH)CHCHCHCH]* + H*", "times": "2", "rev-vdW-DF2": [-0.18, 0.42, 9.8, 10.3, 10.7], "r²SCAN+rVV10": [-0.22, 0.42, 9.8, 10.4, 10.8], "optB88-vdW": [-0.1, 0.49, 9.0, 9.7, 10.2], "RPBE": [-0.09, 0.5, 8.9, 9.6, 10.1], "bonds_at_the_saddle": "C–H 1.59 Å", "log10_prefactor": 14.0}, {"step": "cyclo[C(CHCH)CHCHCHCH]* → cyclo[C(CHC)CHCHCHCH]* + H*", "times": "2", "rev-vdW-DF2": [-0.24, 0.36, 10.5, 11.0, 11.4], "r²SCAN+rVV10": [-0.29, 0.35, 10.5, 11.0, 11.4], "optB88-vdW": [-0.18, 0.4, 10.0, 10.6, 11.0], "RPBE": [-0.21, 0.38, 10.2, 10.8, 11.2], "bonds_at_the_saddle": "C–H 1.61 Å", "log10_prefactor": 14.1}, {"step": "cyclo[C(CHC)CHCHCHCH]* → CHCHCHC(CH)CHC*", "times": "2", "rev-vdW-DF2": [0.29, 0.95, 3.1, 4.8, 6.0], "r²SCAN+rVV10": [0.22, 1.0, 2.5, 4.3, 5.5], "optB88-vdW": [0.44, 1.01, 2.5, 4.2, 5.5], "RPBE": [0.43, 1.0, 2.5, 4.3, 5.5], "bonds_at_the_saddle": "C–C 1.99 Å", "log10_prefactor": 13.1}, {"step": "CHCHCHC(CH)CHC* → CCHCHC(CH)CHC* + H*", "times": "2", "rev-vdW-DF2": [-0.34, 0.25, 11.5, 11.8, 12.1], "r²SCAN+rVV10": [-0.38, 0.25, 11.5, 11.8, 12.1], "optB88-vdW": [-0.31, 0.27, 11.2, 11.6, 11.9], "RPBE": [-0.33, 0.25, 11.4, 11.8, 12.0], "bonds_at_the_saddle": "C–H 1.60 Å", "log10_prefactor": 14.0}, {"step": "CCHCHC(CH)CHC* → CCHCHC(C)CHC* + H*", "times": "2", "rev-vdW-DF2": [-0.23, 0.34, 10.6, 11.2, 11.6], "r²SCAN+rVV10": [-0.27, 0.39, 10.1, 10.7, 11.2], "optB88-vdW": [-0.18, 0.29, 11.2, 11.6, 12.0], "RPBE": [-0.19, 0.18, 12.4, 12.6, 12.8], "bonds_at_the_saddle": "C–H 1.61 Å", "log10_prefactor": 14.2}, {"step": "2 H* → H2*, with no saddle by assumption", "times": "6", "note": "Many starts of H2* fell apart as they relaxed on the learned potential PET-MAD, so the simulation lets it split and rejoin with no saddle, beside any path that has one. DFT didn't test that.", "reaction_energy_eV": {"rev-vdW-DF2": 0.71, "r²SCAN+rVV10": 0.77, "optB88-vdW": 0.67, "RPBE": 0.66}}, {"step": "H2* → H2(g)", "times": "6", "rev-vdW-DF2": [0.52, 0.52, 9.1, 9.9, 10.5], "r²SCAN+rVV10": [0.69, 0.69, 7.3, 8.5, 9.3], "optB88-vdW": [0.44, 0.44, 9.9, 10.6, 11.1], "RPBE": [0.28, 0.28, 11.6, 12.0, 12.3], "log10_prefactor": 14.5}, {"step": "Ru* → Ru(s)", "reaction_energy_eV": {"rev-vdW-DF2": -1.34, "r²SCAN+rVV10": -1.37, "optB88-vdW": -1.26, "RPBE": -1.24}}]}, {"dose": "(CH3)2NNH2", "sum": "2 CCHCHC(C)CHC* + 14 (CH3)2NNH2(g) → 14 CH3NCH2(g) + 14 HCN(g) + 17 H2(g)", "steps": [{"step": "CCHCHC(C)CHC* → CCHCHCCHC* + C*", "times": "2", "rev-vdW-DF2": [-0.17, 0.99, 3.0, 4.8, 6.1], "r²SCAN+rVV10": [-0.28, 1.05, 2.4, 4.3, 5.7], "optB88-vdW": [-0.17, 0.9, 4.0, 5.6, 6.8], "RPBE": [-0.19, 0.83, 4.7, 6.3, 7.3], "bonds_at_the_saddle": "C–C 2.16 Å", "log10_prefactor": 13.5}, {"step": "(CH3)2NNH2(g) → (CH3)2NNH2*", "times": "14", "rev-vdW-DF2": [-1.81, 0.0, 5.0, 5.0, 4.9], "r²SCAN+rVV10": [-2.06, 0.0, 5.0, 5.0, 4.9], "optB88-vdW": [-1.81, 0.0, 5.0, 5.0, 4.9], "RPBE": [-0.49, 0.0, 4.5, 3.9, 3.4]}, {"step": "CCHCHCCHC* → CCHCHC* + CHC*", "times": "2", "rev-vdW-DF2": [-0.03, 1.11, 2.3, 4.3, 5.7], "r²SCAN+rVV10": [-0.11, 1.12, 2.2, 4.2, 5.6], "optB88-vdW": [0.01, 1.16, 1.7, 3.8, 5.3], "RPBE": [-0.05, 1.13, 2.1, 4.1, 5.6], "bonds_at_the_saddle": "C–C 1.89 Å", "log10_prefactor": 14.0}, {"step": "(CH3)2NNH2* → N(CH3)2* + NH2*", "times": "14", "rev-vdW-DF2": [-1.45, 0.34, 10.3, 10.8, 11.2], "r²SCAN+rVV10": [-1.55, 0.44, 9.3, 10.0, 10.4], "optB88-vdW": [-1.44, 0.3, 10.7, 11.2, 11.5], "RPBE": [-1.33, 0.34, 10.3, 10.8, 11.2], "bonds_at_the_saddle": "N–N 1.93 Å", "log10_prefactor": 13.8}, {"step": "CCHCHC* → CHCHC* + C*", "times": "2", "rev-vdW-DF2": [0.28, 1.3, -0.4, 1.9, 3.6], "r²SCAN+rVV10": [0.14, 1.3, -0.4, 2.0, 3.6], "optB88-vdW": [0.3, 1.33, -0.7, 1.7, 3.4], "RPBE": [0.34, 1.35, -1.0, 1.5, 3.2], "bonds_at_the_saddle": "C–C 2.00 Å", "log10_prefactor": 13.4}, {"step": "N(CH3)2* → CH3NCH2* + H*", "times": "14", "rev-vdW-DF2": [-0.37, 0.41, 9.7, 10.3, 10.7], "r²SCAN+rVV10": [-0.37, 0.44, 9.4, 10.0, 10.5], "optB88-vdW": [-0.3, 0.49, 8.9, 9.6, 10.1], "RPBE": [-0.29, 0.46, 9.1, 9.8, 10.3], "bonds_at_the_saddle": "C–H 1.50 Å", "log10_prefactor": 13.9}, {"step": "CH3NCH2* → CH3NCH2(g)", "times": "14", "rev-vdW-DF2": [1.98, 1.98, -2.6, 0.9, 3.4], "r²SCAN+rVV10": [2.19, 2.19, -4.9, -0.9, 1.8], "optB88-vdW": [1.92, 1.92, -2.0, 1.4, 3.8], "RPBE": [0.87, 0.87, 9.2, 10.7, 11.7], "log10_prefactor": 18.3}, {"step": "CHCHC* → CCHC* + H*", "times": "2", "rev-vdW-DF2": [0.09, 0.65, 7.6, 8.6, 9.3], "r²SCAN+rVV10": [0.06, 0.66, 7.5, 8.5, 9.2], "optB88-vdW": [0.17, 0.73, 6.7, 7.9, 8.7], "RPBE": [0.14, 0.7, 7.0, 8.1, 8.9], "bonds_at_the_saddle": "C–H 1.67 Å", "log10_prefactor": 14.3}, {"step": "CCHC* → CHC* + C*", "times": "2", "rev-vdW-DF2": [-0.33, 0.91, 4.3, 5.9, 7.1], "r²SCAN+rVV10": [-0.47, 0.86, 4.7, 6.3, 7.4], "optB88-vdW": [-0.3, 0.95, 3.9, 5.6, 6.8], "RPBE": [-0.27, 0.96, 3.7, 5.5, 6.7], "bonds_at_the_saddle": "C–C 1.90 Å", "log10_prefactor": 13.9}, {"step": "CHC* → CH* + C*", "times": "4", "rev-vdW-DF2": [-0.3, 1.04, 2.1, 3.9, 5.3], "r²SCAN+rVV10": [-0.41, 1.07, 1.8, 3.7, 5.1], "optB88-vdW": [-0.32, 1.03, 2.2, 4.0, 5.4], "RPBE": [-0.26, 1.05, 2.0, 3.9, 5.2], "bonds_at_the_saddle": "C–C 2.12 Å", "log10_prefactor": 13.1}, {"step": "NH2* → NH* + H*", "times": "14", "rev-vdW-DF2": [-0.68, 0.69, 7.2, 8.2, 9.0], "r²SCAN+rVV10": [-0.77, 0.69, 7.2, 8.2, 9.0], "optB88-vdW": [-0.62, 0.75, 6.6, 7.7, 8.5], "RPBE": [-0.55, 0.79, 6.1, 7.3, 8.2], "bonds_at_the_saddle": "N–H 1.36 Å", "log10_prefactor": 14.3}, {"step": "NH* → H* + N*", "times": "14", "rev-vdW-DF2": [-0.18, 1.07, 3.3, 5.1, 6.3], "r²SCAN+rVV10": [-0.25, 1.1, 3.0, 4.8, 6.1], "optB88-vdW": [-0.13, 1.12, 2.9, 4.7, 6.0], "RPBE": [-0.15, 1.09, 3.2, 5.0, 6.2], "bonds_at_the_saddle": "N–H 1.44 Å", "log10_prefactor": 14.5}, {"step": "CH* + N* → HCN*", "times": "4", "rev-vdW-DF2": [1.1, 1.74, -5.2, -1.9, 0.4], "r²SCAN+rVV10": [1.22, 1.9, -6.9, -3.3, -0.8], "optB88-vdW": [1.12, 1.76, -5.4, -2.1, 0.2], "RPBE": [1.07, 1.7, -4.8, -1.6, 0.6], "bonds_at_the_saddle": "C–N 1.88 Å", "log10_prefactor": 13.4}, {"step": "C* + N* → CN*", "times": "10", "rev-vdW-DF2": [0.95, 2.32, -10.8, -6.6, -3.6], "r²SCAN+rVV10": [1.06, 2.52, -13.0, -8.4, -5.1], "optB88-vdW": [0.9, 2.32, -10.9, -6.6, -3.6], "RPBE": [0.79, 2.24, -10.0, -5.8, -2.9], "bonds_at_the_saddle": "C–N 1.90 Å", "log10_prefactor": 13.8}, {"step": "CN* + H* → HCN*", "times": "10", "rev-vdW-DF2": [0.1, 0.85, 4.3, 5.9, 7.0], "r²SCAN+rVV10": [0.2, 0.9, 3.7, 5.4, 6.6], "optB88-vdW": [0.11, 0.86, 4.2, 5.8, 6.9], "RPBE": [0.16, 0.84, 4.4, 6.0, 7.1], "bonds_at_the_saddle": "C–H 1.47 Å", "log10_prefactor": 13.4}, {"step": "HCN* → HCN(g)", "times": "14", "rev-vdW-DF2": [2.05, 2.05, -4.6, -0.9, 1.7], "r²SCAN+rVV10": [2.3, 2.3, -7.3, -3.1, -0.2], "optB88-vdW": [1.86, 1.86, -2.7, 0.7, 3.1], "RPBE": [1.21, 1.21, 4.3, 6.4, 8.0], "log10_prefactor": 17.1}, {"step": "2 H* → H2*, with no saddle by assumption", "times": "17", "values": "as above"}, {"step": "H2* → H2(g)", "times": "17", "values": "as above"}]}]}, "competing_reactions": {"fastest_steps_of_each_reactant_and_ligand": {"Ru(EtCp)2*": [{"step": "Ru(EtCp)2* → Ru(cyclo[C(CHCH3)CHCHCHCH])(EtCp)* + H*", "values": "as above"}, {"step": "Ru(EtCp)2* → Ru(EtCp)2(g)", "rev-vdW-DF2": [1.45, 1.45, 2.1, 4.8, 6.7], "r²SCAN+rVV10": [1.83, 1.83, -1.9, 1.5, 3.8], "optB88-vdW": [1.45, 1.45, 2.1, 4.8, 6.6], "RPBE": [-0.58, 0.0, 13.0, 13.1, 13.1], "log10_prefactor": 17.6}, {"step": "Ru(EtCp)2* → Ru(EtCp)* + (EtCp)*", "rev-vdW-DF2": [-2.26, 1.25, 0.6, 2.7, 4.2], "r²SCAN+rVV10": [-2.43, 1.25, 0.6, 2.8, 4.3], "optB88-vdW": [-2.22, 1.31, 0.0, 2.2, 3.8], "RPBE": [-1.53, 1.61, -3.2, -0.4, 1.6], "bonds_at_the_saddle": "Ru–C 2.23 Å", "log10_prefactor": 13.7}], "(CH3)2NNH2*": [{"step": "(CH3)2NNH2* → N(CH3)2* + NH2*", "values": "as above"}, {"step": "(CH3)2NNH2* → CH3N(CH2)NH2* + H*", "rev-vdW-DF2": [-0.5, 0.55, 8.1, 8.9, 9.5], "r²SCAN+rVV10": [-0.57, 0.54, 8.2, 9.0, 9.5], "optB88-vdW": [-0.39, 0.66, 7.0, 7.9, 8.6], "RPBE": [-0.31, 0.7, 6.5, 7.6, 8.3], "bonds_at_the_saddle": "C–H 1.45 Å", "log10_prefactor": 13.7}, {"step": "(CH3)2NNH2* → (CH3)2NNH2(g)", "rev-vdW-DF2": [1.81, 1.81, -0.5, 2.6, 4.8], "r²SCAN+rVV10": [2.06, 2.06, -3.3, 0.4, 2.9], "optB88-vdW": [1.81, 1.81, -0.5, 2.6, 4.8], "RPBE": [0.49, 0.49, 13.0, 13.1, 13.1], "log10_prefactor": 18.5}], "(EtCp)*": [{"step": "(EtCp)* → cyclo[C(CHCH3)CHCHCHCH]* + H*", "rev-vdW-DF2": [-0.63, 0.17, 12.1, 12.3, 12.4], "r²SCAN+rVV10": [-0.68, 0.17, 12.1, 12.2, 12.4], "optB88-vdW": [-0.57, 0.24, 11.4, 11.7, 11.9], "RPBE": [-0.48, 0.24, 11.3, 11.6, 11.8], "bonds_at_the_saddle": "C–H 1.46 Å", "log10_prefactor": 13.7}]}, "the_precursor_alone": {"about": "One dose and purge of the precursor on the clean face at 400 °C, in rev-vdW-DF2's simulation.", "gases_given_off_less_taken_up_per_nm2": {"H2(g)": 7.3, "Ru(EtCp)2(g)": -1.3}, "left_on_each_nm2": {"CCHCHC*": 2.7, "CCHCHC(C)CHC*": 0.63, "CCHC*": 0.59, "CCHCHCCHC*": 0.1}, "one_of_its_routes": "Ru(EtCp)2(g) → Ru(s) + 2 CCHCHC(C)CHC* + 6 H2(g)", "steps": [{"step": "Ru(EtCp)2(g) → Ru(EtCp)2*", "values": "as above"}, {"step": "Ru(EtCp)2* → Ru(cyclo[C(CHCH3)CHCHCHCH])(EtCp)* + H*", "values": "as above"}, {"step": "Ru(cyclo[C(CHCH3)CHCHCHCH])(EtCp)* → Ru(EtCp)* + cyclo[C(CHCH3)CHCHCHCH]*", "values": "as above"}, {"step": "Ru(EtCp)* → Ru(cyclo[C(CHCH3)CHCHCHCH])* + H*", "values": "as above"}, {"step": "Ru(cyclo[C(CHCH3)CHCHCHCH])* → Ru* + cyclo[C(CHCH3)CHCHCHCH]*", "values": "as above"}, {"step": "cyclo[C(CHCH3)CHCHCHCH]* → cyclo[C(CHCH2)CHCHCHCH]* + H*", "times": "2", "values": "as above"}, {"step": "cyclo[C(CHCH2)CHCHCHCH]* → cyclo[C(CHCH)CHCHCHCH]* + H*", "times": "2", "values": "as above"}, {"step": "cyclo[C(CHCH)CHCHCHCH]* → cyclo[C(CHC)CHCHCHCH]* + H*", "times": "2", "values": "as above"}, {"step": "cyclo[C(CHC)CHCHCHCH]* → CHCHCHC(CH)CHC*", "times": "2", "values": "as above"}, {"step": "CHCHCHC(CH)CHC* → CCHCHC(CH)CHC* + H*", "times": "2", "values": "as above"}, {"step": "CCHCHC(CH)CHC* → CCHCHC(C)CHC* + H*", "times": "2", "values": "as above"}, {"step": "2 H* → H2*, with no saddle by assumption", "times": "6", "values": "as above"}, {"step": "H2* → H2(g)", "times": "6", "values": "as above"}, {"step": "Ru* → Ru(s)", "values": "as above"}]}, "by_thermodynamics": {"about": "Each reactant's most favourable overall reaction by itself or with the film, whatever its rate, among the calculated solids and this network's gases, by rev-vdW-DF2's free energy at 300 °C.", "Ru(EtCp)2": {"reaction": "Ru(EtCp)2(g) → Ru(s) + 19/2 C(s) + 9/2 CH4(g)", "electronic energy, and free energy at 200, 300 and 400 °C with each gas at 1 bar, in eV": {"rev-vdW-DF2": [-4.77, -7.06, -7.48, -7.89], "r²SCAN+rVV10": [-4.83, -7.13, -7.55, -7.95], "optB88-vdW": [-4.96, -7.26, -7.68, -8.08], "RPBE": [-3.83, -6.12, -6.54, -6.95]}, "agreement": "The functionals agree on the sign at 300 °C, where they differ by up to 1.14 eV, or 16% of its mean size."}, "(CH3)2NNH2": {"reaction": "(CH3)2NNH2(g) → N2(g) + 2 CH4(g)", "electronic energy, and free energy at 200, 300 and 400 °C with each gas at 1 bar, in eV": {"rev-vdW-DF2": [-1.71, -3.26, -3.54, -3.81], "r²SCAN+rVV10": [-1.76, -3.32, -3.59, -3.87], "optB88-vdW": [-1.83, -3.38, -3.66, -3.94], "RPBE": [-2.3, -3.86, -4.13, -4.41]}, "agreement": "The functionals agree on the sign at 300 °C, where they differ by up to 0.59 eV, or 16% of its mean size."}}, "decomposition_in_the_gas": {"method": "Single points in Gaussian bases in our DFT code, on PBE0-D3(BJ) structures, for the single steps that a search with the learned potential OrbMol-v2 found likeliest. Saddles have transition-state theory's rates, and bonds that break without one a ceiling, from rejoining at every collision. The rates are for 10 Pa of the vapour in 100 Pa of N2, and are forward ones alone, so less is lost where the products rejoin. Surfaces, chains and routes of several steps aren't counted, and can be far faster. Against 5 measured rates of silanes' and aluminium alkyls' eliminations at high pressure, the rates were off by a mean factor of 18.1 in ωB97M-V, 19.8 in PBE0-D3(BJ) and 86.0 in r²SCAN-D4. As free-energy barriers, in ωB97M-V, 8 differences between them of over 0.2 eV (0.68 on average) were 29% off, and 100% had the right sign. So ωB97M-V missed our pass mark (tenfold, with differences under 50% off and 85% right in sign). No transition metal's rate was checked, nor the slowing at low pressure. These rates aren't in the simulation.", "Ru(EtCp)2": {"fastest_at_400_°C": "Ru(EtCp)2 → Ru(cyclo[C(CH2)CHCHCHCH])(EtCp) + CH3", "log10 of a ceiling on the calculated channels' forward rate per second at 200, 300 and 400 °C": {"ωB97M-V": [-18.3, -11.7, -7.0], "PBE0-D3(BJ)": [-16.8, -10.4, -5.9], "r²SCAN-D4": [-13.3, -7.5, -3.5], "ωB97M(2)": [-18.6, -11.9, -7.2], "CCSD(T)": [-17.8, -11.2, -6.6]}}, "(CH3)2NNH2": {"fastest_at_400_°C": "(CH3)2NNH2 → N(CH3)2 + NH2", "log10 of a ceiling on the calculated channels' forward rate per second at 200, 300 and 400 °C": {"ωB97M-V": [-9.6, -4.9, -1.7], "PBE0-D3(BJ)": [-8.5, -4.0, -1.1], "r²SCAN-D4": [-6.3, -2.5, 0.1], "ωB97M(2)": [-10.2, -5.3, -2.0], "CCSD(T)": [-9.4, -4.7, -1.6]}}}}, "simulated_growth": {"about": "Simulated every 25 °C. Growth is the metal's atoms a nm² in the last cycle, and counts from 0.15. It's unlimited, as in chemical vapour deposition, if it's over 30 or if a dose of the precursor by itself still deposits over a quarter as much after 200 to 1,900 s of it, on the shared steps, which lack any traps or routes that this cycle's add. That deposit may then still be changing, by tenfold or more. What one reactant deposits otherwise is named at about that share, and etching is a net loss of the metal. Such rates assume an endless supply of gas. Self-limited growth needn't be saturated, since the cycle may clear the residues that stop a reactant by itself. A window is where growth is self-limited, the metal's share of the deposit is within 9 at.% of the film's, the precursor doesn't go on depositing with its residues, and no foreign solid is named. One is named only if it's favoured at the end of every dose (in unlimited growth, of the precursor's), among the elements and the incomplete set of compounds, nearly all binary, that were calculated. The face also has to hold over one atom a nm² of each of its foreign elements, even if only in whole ligands, so a solid may be favoured within a window too. Of several, the one that gains most for each of its atoms is named, though another may be more stable. Wherever growth passed those tests as self-limited, up to five cycles were also run with the precursor's dose 100 times as long, and likewise with that of any co-reactant with Al or Zn. The precursor's part of a deposit is its metal, and that co-reactant's is all the rest. Unless that part was then under 4.5 atoms a nm², or under 7.5 times the usual growth, whole runs followed with the dose 10 and 100 times as long, and one that swings gives its mean. A rise from one length to the next is steep if each usual dose's length adds over 0.15 atoms a nm², and over a quarter of the usual growth. Growth doesn't count as self-limited where that part passes 45 atoms a nm² (80 for the precursor on a metal, with a co-reactant of Si or B, or with one of Al or Zn where the precursor alone deposits under 0.15) with or after a steep rise, even if it then levels off. Where the hundredfold dose gave under 45, but over 13.5 and over 22.5 times the usual growth, a dose 1,000 times as long was run too, which counts only if its own rise is steep. All those runs start from the clean face, which a longer dose can poison sooner, so a rise can be missed. The amounts are given up to 400 °C, and not for the further runs. All four functionals put every checked deposition from a halide, a carbonyl or RuO4 too far uphill, by about half of its enthalpy's mean size, so a lack of growth, or etching, may be false even where they agree.", "doubt": "The precursor's carbon has no sink in the model's main runs, so any that stays shuts the face, and limits the growth by assumption. A lack of deposition by the precursor alone, or a window's upper end, is therefore no sign that it's stable. In the other limit, if its carbon can also become graphite with no barrier, which may be too easy, the precursor alone first goes on depositing at 250 °C in rev-vdW-DF2. Only bare C atoms and chains become graphite, so any other fragments can jam the face, and delay that by over 100 K.", "rev-vdW-DF2": {"outcomes": {"50 to 400 °C": "no growth of Ru, with solid C favoured", "425 to 650 °C": "self-limited growth, with solid C favoured"}, "°C": [100, 150, 200, 250, 300, 350, 400], "Ru in a cycle": [0, 0, 0, 0, 0, 0.018, 0.1], "Ru from the precursor alone, with no sink for its carbon": [0, 0, 0, 0, 0, 0, 0], "Ru from the precursor alone, if its residues can form solids, and its carbon graphite, with no barrier": [0, 0, 0, 1.8, 3.1, 43, 700], "C left in broken ligands by its first dose": [18, 18, 18, 18, 18, 18, 18], "at_400_°C_where_the_cycles_give_no_growth": {"left_on_each_nm2": {"N*": 4.9, "CCHCHC*": 1.9, "CCHC*": 1.4, "CCHCHC(C)CHC*": 0.5}, "most_limiting_step": "CH3NCH2* → CH3NCH2(g), in the dose and purge of (CH3)2NNH2. Its barrier on the bare face is 1.98 eV. Made ten times faster both ways, it raises the growth a few cycles later from 0.1 to 0.22, the most of 29 tried that pile up no residue. Over the last 20 of 200 more cycles the mean growth is 0.22 with that haste, and 0.1 without."}}, "r²SCAN+rVV10": {"outcomes": {"50 to 475 °C": "no growth of Ru, with solid C favoured", "500 to 650 °C": "self-limited growth, with solid C favoured"}, "°C": [100, 150, 200, 250, 300, 350, 400], "Ru in a cycle": [0, 0, 0, 0, 0, 0, 0.011], "Ru from the precursor alone, with no sink for its carbon": [0, 0, 0, 0, 0, 0, 0], "Ru from the precursor alone, if its residues can form solids, and its carbon graphite, with no barrier": [0, 0, 0, 1.6, 1.9, 4.8, 87], "C left in broken ligands by its first dose": [20, 19, 19, 19, 18, 18, 18], "at_400_°C_where_the_cycles_give_no_growth": {"left_on_each_nm2": {"N*": 6.2, "CCHCHC*": 2.9, "CCHC*": 0.63, "CCHCHC(C)CHC*": 0.55}, "most_limiting_step": "(CH3)2NNH2* → N(CH3)2* + NH2*, in the dose and purge of (CH3)2NNH2. Its barrier on the bare face is 0.44 eV. Made ten times faster both ways, it raises the growth a few cycles later from 0.011 to 0.067, the most of 29 tried that pile up no residue. Over the last 20 of 200 more cycles the mean growth is 0.067 with that haste, and 0.011 without."}}, "optB88-vdW": {"outcomes": {"50 to 650 °C": "no growth of Ru, with solid C favoured"}, "°C": [100, 150, 200, 250, 300, 350, 400], "Ru in a cycle": [0, 0, 0, 0, 0, 0.013, 0.018], "Ru from the precursor alone, with no sink for its carbon": [0, 0, 0, 0, 0, 0, 0], "Ru from the precursor alone, if its residues can form solids, and its carbon graphite, with no barrier": [0, 0, 0, 1.9, 3.5, 43, 640], "C left in broken ligands by its first dose": [18, 18, 18, 18, 17, 17, 15], "at_400_°C_where_the_cycles_give_no_growth": {"left_on_each_nm2": {"N*": 4.5, "CCHC*": 1.3, "CCHCHC*": 1.2, "C*": 0.76}, "most_limiting_step": "Ru(EtCp)2* → Ru(cyclo[C(CHCH3)CHCHCHCH])(EtCp)* + H*, in the dose and purge of Ru(EtCp)2. Its barrier on the bare face is 0.52 eV. Made ten times faster both ways, it raises the growth a few cycles later from 0.018 to 0.25, the most of 41 tried that pile up no residue. Over the last 20 of 200 more cycles the mean growth is 0.25 with that haste, and 0.018 without."}}, "RPBE": {"outcomes": {"50 to 275 °C": "no growth of Ru, with solid C favoured", "300 to 650 °C": "no growth of Ru"}, "°C": [100, 150, 200, 250, 300, 350, 400], "Ru in a cycle": [0, 0, 0, 0, 0, 0, 0], "Ru from the precursor alone, with no sink for its carbon": [0, 0, 0, 0, 0, 0, 0], "Ru from the precursor alone, if its residues can form solids, and its carbon graphite, with no barrier": [0, 0, 0, 0, 0, 0, 0], "C left in broken ligands by its first dose": [0, 0, 0, 0, 0, 0, 0], "at_400_°C_where_the_cycles_give_no_growth": {"left_on_each_nm2": {"N*": 5.8, "CN*": 0.52}}}, "rev-vdW-DF2, if every adsorbate crowds every other": {"50 to 300 °C": "no growth of Ru, with solid C favoured", "325 to 425 °C": "no growth of Ru", "450 to 650 °C": "self-limited growth"}}, "one_simulated_cycle": {"about": "Cycle 9 of rev-vdW-DF2's simulation at 425 °C, on each nm². Only the largest amounts are given.", "doses": [{"dose": "Ru(EtCp)2", "gases_given_off_less_taken_up": {"H2(g)": 0.45, "HCN(g)": 0.26, "Ru(EtCp)2(g)": -0.16}, "left_after_its_purge": {"N*": 3.9, "CCHCHC*": 2.4, "CCHC*": 0.97, "CCHCHC(C)CHC*": 0.56, "C*": 0.12, "CCHCHCCHC*": 0.082}}, {"dose": "(CH3)2NNH2", "gases_given_off_less_taken_up": {"H2(g)": 310, "HCN(g)": 200, "(CH3)2NNH2(g)": -100, "CH3NCH2(g)": 2.9, "N2(g)": 0.33}, "left_after_its_purge": {"N*": 4.2, "CCHC*": 1.7, "CCHCHC*": 1.5, "C*": 0.58, "CCHCHC(C)CHC*": 0.43, "C2*": 0.17}}]}, "simulated_window_up_to_400_°C": {"rev-vdW-DF2": "none", "r²SCAN+rVV10": "none", "optB88-vdW": "none", "RPBE": "none", "agreement": "No functional has one.", "rev-vdW-DF2, if every adsorbate crowds every other": "none"}}